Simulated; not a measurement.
{"material": "amorphous SiO₂/largely crystalline HfO₂ with an oxide layer of 75% Li and 25% Na", "family": "dipole layers between amorphous silica and largely crystalline hafnia", "design": {"dopant": "Li", "codopant": "Na", "share": 25}, "added_cations_1e14_per_cm2": {"Li": 5.44, "Na": 1.81}, "method": "Learned potentials made this structure. NEP89 quenched the two films, and PET-MAD relaxed them, and then, with every mass set to 25 u, melted the middle of the stack at 5000 K, held it at 3200 K for 4.5 ps, cooled it to 1400 K in 9 ps and then to 100 K, and relaxed it. r²SCAN at 500 eV (PAW, Γ point, dipole correction) then relaxed it for up to 12 steps, towards 0.12 eV/Å. Atoms tagged 0 stayed where the potentials put them, and those tagged 2 moved as one body. The undoped stacks' and crystalline oxides' values were calculated beforehand in the DFT code, with the same PAW files. A threshold shift is the vacuum step of a blank, which is the same stack with a layer of HfO₂, less this stack's.", "check_against_measurements": "This method missed its check: for six elements, differences between mean shifts were 0.32 V off, where 0.25 was allowed and predicting no change gives 0.44. That supports a large change's direction, and not its size. The other quantities are unchecked. No measured shift was compared for Li. No measured shift was compared for Na.", "limits": "There is no silicon channel, gate metal or fixed charge, and the layer was put at the interface by hand. The potentials have no explicit long-range electrostatics. PET-MAD's energies favour large dipoles more than r²SCAN's do, so it probably exaggerates differences between layers. The slab's free faces can set its gap. The melt's height is fixed by an assumed volume for each oxide, which the added thickness mostly repeats.", "note": "This is one small glass. Its step scatters from glass to glass by 0.6 to 1.2 V, depending on the layer, so only the mean of many is a prediction. A state's shares are as the DFT code divides it among the atoms, and another division would give other shares.", "zero_of_the_shifts": "The blank only adds HfO₂ to HfO₂, which should shift nothing, yet its vacuum step lies 0.26 ± 0.05 V from that of the stack with no layer, for an unknown cause. So the zero of these shifts is unsure by about that much, and those from the blank were mostly more negative than the measured ones.", "threshold_shift_of_all_cells_V": {"mean": -1.028, "standard_error": 0.078, "cells": 127, "mean_from_the_stack_with_no_layer": -0.762}, "r2SCAN": {"vacuum_step_hafnia_less_silica_eV": -1.499, "slab_gap_eV": 3.634, "highest_filled_state_shares": {"O": 0.93, "Si": 0.06, "Hf": 0.0, "Li": 0.0, "Na": 0.01}, "lowest_empty_state_shares": {"O": 0.39, "Si": 0.0, "Hf": 0.61, "Li": 0.0, "Na": 0.0}, "threshold_shift_V": -0.445, "largest_force_left_eV_per_angstrom": 0.115, "dopants": {"Li": {"effective_coordination_number": 3.09, "oxygen_bond_angstrom": 1.962, "share_of_its_oxygens_on_Si": 0.47, "share_of_its_oxygens_on_Hf": 0.71}, "Na": {"effective_coordination_number": 5.08, "oxygen_bond_angstrom": 2.448, "share_of_its_oxygens_on_Si": 0.75, "share_of_its_oxygens_on_Hf": 0.33}}, "Si_O_Si_bridges": 44, "oxygens_on_one_Si": 8, "O_O_bonds": 0}, "structure_from_the_learned_potentials": {"cell_angstrom": [10.5, 10.5, 28.0], "elements": "O O O O O Si Si O Si Si Si Si O O O O O O Si O O O Si O Si Si O Si Si O O O O O O Si O O O O Si O O O O Si Si Si O O O Si Si Si O O O O O O O Si O O O Si O O Si Si O O Hf Hf O Hf Hf O Hf O O O O O Hf O O O O Hf O O Hf Hf Hf Hf Hf O Hf O O Hf Hf O O O O O O O O Hf O O Hf O Hf O O O O O Hf O O Hf O O O O O Hf O O O O Hf O Hf O O O Hf O O O Li Li Li Na O Na Li Li Li O", "tags": "111000101010110100111100010011000101110011101011010100111101110001110000212121122211121111122121111122212111222222222221211111122122211121121222111111111111", "positions_angstrom": [[8.166, 0.186, 10.637], [4.027, 8.608, 10.797], [0.507, 7.731, 12.777], [3.056, 2.138, 5.515], [9.836, 2.84, 7.807], [6.588, 8.017, 8.764], [0.259, 7.877, 11.116], [6.633, 6.939, 7.56], [2.99, 8.256, 9.619], [5.746, 5.693, 7.072], [5.202, 3.518, 11.609], [9.728, 3.36, 6.253], [10.056, 9.116, 10.331], [5.665, 0.967, 14.918], [7.892, 8.933, 8.61], [1.352, 0.496, 14.92], [4.562, 0.267, 6.682], [6.863, 2.815, 7.747], [6.494, 6.543, 11.698], [2.438, 3.71, 14.458], [5.632, 2.297, 12.626], [6.513, 7.286, 10.224], [1.737, 2.535, 6.348], [1.404, 1.349, 7.424], [3.181, 6.99, 6.928], [9.698, 5.432, 9.702], [0.522, 5.616, 8.756], [4.098, 9.515, 7.548], [10.266, 0.527, 14.44], [5.419, 7.421, 12.584], [2.936, 9.624, 8.7], [5.341, 8.984, 8.438], [10.031, 4.957, 6.378], [10.13, 4.152, 10.615], [1.696, 6.51, 6.526], [0.071, 2.757, 11.186], [4.907, 10.065, 12.805], [3.037, 8.128, 13.247], [3.284, 7.019, 8.562], [5.412, 4.876, 8.433], [5.824, 0.816, 13.325], [0.488, 1.76, 9.946], [8.301, 5.2, 9.082], [1.871, 3.975, 7.117], [3.651, 3.759, 11.943], [6.883, 3.196, 6.153], [1.873, 7.024, 13.506], [2.349, 4.024, 12.897], [3.531, 8.483, 6.426], [1.215, 2.995, 12.281], [0.426, 2.668, 5.392], [4.333, 8.58, 12.376], [5.512, 3.273, 8.548], [0.095, 1.511, 8.38], [1.688, 7.821, 10.424], [9.836, 6.613, 10.832], [5.994, 4.933, 11.665], [2.001, 5.615, 12.691], [6.562, 4.777, 6.023], [7.399, 0.462, 13.065], [9.134, 2.22, 11.78], [8.908, 9.85, 9.451], [9.449, 0.382, 8.282], [4.343, 6.039, 6.347], [8.344, 2.953, 5.545], [8.69, 0.687, 12.11], [5.547, 2.88, 10.116], [7.775, 6.592, 12.622], [0.892, 5.282, 7.218], [4.426, 1.811, 6.306], [4.299, 2.592, 7.729], [5.72, 2.302, 5.457], [7.375, 1.819, 22.178], [0.325, 2.8, 18.496], [2.122, 0.676, 22.597], [0.631, 8.133, 18.504], [3.874, 1.826, 22.177], [5.6, 9.569, 18.961], [9.087, 0.104, 17.244], [2.119, 5.929, 22.605], [0.371, 3.079, 20.598], [9.122, 8.369, 22.546], [5.358, 7.107, 18.192], [0.634, 9.294, 16.966], [3.821, 2.987, 18.403], [5.626, 0.675, 22.6], [1.686, 6.704, 15.101], [0.44, 4.055, 16.739], [2.055, 4.307, 18.83], [7.416, 2.779, 18.482], [0.215, 1.345, 17.058], [0.369, 5.604, 20.79], [3.869, 7.079, 22.175], [2.062, 0.422, 16.865], [9.122, 9.737, 21.068], [5.866, 5.461, 17.092], [7.151, 8.202, 18.458], [5.671, 4.211, 18.937], [9.13, 5.252, 16.804], [5.978, 6.085, 15.35], [9.119, 5.927, 22.608], [0.371, 1.822, 22.178], [5.623, 9.74, 21.072], [5.56, 1.756, 18.453], [5.621, 5.931, 22.604], [2.15, 9.511, 18.984], [9.335, 9.967, 15.301], [9.153, 4.17, 18.858], [7.374, 0.354, 20.78], [5.621, 3.118, 22.552], [9.122, 3.114, 22.56], [2.121, 9.743, 21.068], [2.118, 8.37, 22.541], [0.371, 8.33, 20.588], [7.372, 7.076, 22.177], [0.371, 0.357, 20.782], [9.121, 4.486, 21.085], [7.381, 3.077, 20.599], [5.618, 8.372, 22.547], [3.859, 9.674, 16.874], [3.872, 8.331, 20.588], [9.077, 1.583, 18.855], [1.964, 5.458, 16.873], [0.099, 6.538, 17.438], [9.134, 5.982, 15.03], [5.566, 0.462, 16.888], [7.762, 6.482, 17.688], [7.376, 8.326, 20.59], [3.871, 5.604, 20.792], [3.755, 1.751, 16.664], [3.875, 0.357, 20.784], [5.622, 4.492, 21.082], [2.123, 3.117, 22.552], [9.656, 2.007, 14.61], [9.12, 9.133, 18.776], [7.415, 3.994, 16.774], [0.37, 7.078, 22.174], [2.146, 1.749, 18.564], [3.882, 8.45, 18.468], [9.12, 0.67, 22.598], [7.13, 9.388, 16.875], [7.374, 5.603, 20.791], [2.119, 4.49, 21.081], [3.873, 3.079, 20.595], [2.449, 7.053, 18.062], [9.976, 0.027, 12.853], [7.372, 5.764, 14.249], [0.739, 2.908, 15.063], [3.878, 3.088, 15.349], [7.484, 8.431, 14.588], [3.869, 4.544, 16.921], [8.07, 3.099, 9.739], [7.964, 2.308, 15.288], [9.48, 6.294, 13.076], [0.095, 7.848, 15.611], [7.519, 1.376, 16.887]]}, "structure_after_r2SCAN": {"cell_angstrom": [10.5, 10.5, 28.0], "elements": "O O O O O Si Si O Si Si Si Si O O O O O O Si O O O Si O Si Si O Si Si O O O O O O Si O O O O Si O O O O Si Si Si O O O Si Si Si O O O O O O O Si O O O Si O O Si Si O O Hf Hf O Hf Hf O Hf O O O O O Hf O O O O Hf O O Hf Hf Hf Hf Hf O Hf O O Hf Hf O O O O O O O O Hf O O Hf O Hf O O O O O Hf O O Hf O O O O O Hf O O O O Hf O Hf O O O Hf O O O Li Li Li Na O Na Li Li Li O", "tags": "111000101010110100111100010011000101110011101011010100111101110001110000212121122211121111122121111122212111222222222221211111122122211121121222111111111111", "positions_angstrom": [[8.08, 0.246, 10.537], [4.055, 8.499, 10.747], [0.5, 7.751, 12.698], [3.056, 2.138, 5.515], [9.836, 2.84, 7.807], [6.588, 8.017, 8.764], [0.225, 7.935, 11.056], [6.633, 6.939, 7.56], [2.977, 8.249, 9.597], [5.746, 5.693, 7.072], [5.088, 3.556, 11.562], [9.728, 3.36, 6.253], [10.045, 9.188, 10.293], [5.563, 0.969, 14.763], [7.892, 8.933, 8.61], [1.299, 0.348, 14.638], [4.562, 0.267, 6.682], [6.863, 2.815, 7.747], [6.43, 6.55, 11.66], [2.366, 3.867, 14.425], [5.589, 2.401, 12.608], [6.491, 7.286, 10.202], [1.737, 2.535, 6.348], [1.404, 1.349, 7.424], [3.181, 6.99, 6.928], [9.697, 5.438, 9.701], [0.522, 5.616, 8.756], [4.098, 9.515, 7.548], [10.204, 0.354, 14.229], [5.578, 7.628, 12.605], [2.936, 9.624, 8.7], [5.341, 8.984, 8.438], [10.031, 4.957, 6.378], [10.201, 4.26, 10.719], [1.696, 6.51, 6.526], [0.025, 2.795, 11.196], [4.786, 10.181, 12.614], [3.073, 8.098, 13.161], [3.284, 7.019, 8.562], [5.412, 4.876, 8.433], [5.749, 0.867, 13.188], [0.469, 1.823, 9.945], [8.311, 5.122, 9.095], [1.871, 3.975, 7.117], [3.509, 3.638, 11.862], [6.883, 3.196, 6.153], [1.874, 7.019, 13.347], [2.269, 4.062, 12.826], [3.531, 8.483, 6.426], [1.098, 2.976, 12.388], [0.426, 2.668, 5.392], [4.351, 8.63, 12.31], [5.512, 3.273, 8.548], [0.095, 1.511, 8.38], [1.654, 7.86, 10.375], [9.772, 6.703, 10.74], [5.705, 5.045, 11.612], [1.992, 5.633, 12.478], [6.562, 4.777, 6.023], [7.316, 0.527, 12.937], [9.05, 2.277, 11.697], [8.878, 9.876, 9.427], [9.449, 0.382, 8.282], [4.343, 6.039, 6.347], [8.344, 2.953, 5.545], [8.614, 0.734, 12.007], [5.525, 2.889, 10.113], [7.754, 6.376, 12.487], [0.892, 5.282, 7.218], [4.426, 1.811, 6.306], [4.299, 2.592, 7.729], [5.72, 2.302, 5.457], [7.304, 1.56, 21.804], [0.262, 2.512, 18.152], [2.051, 0.416, 22.223], [0.593, 7.822, 18.116], [3.803, 1.566, 21.803], [5.532, 9.305, 18.581], [8.988, -0.171, 16.929], [2.048, 5.67, 22.231], [0.301, 2.819, 20.224], [9.051, 8.109, 22.172], [5.306, 6.842, 17.765], [0.598, 8.945, 16.575], [3.733, 2.733, 18.069], [5.556, 0.416, 22.226], [1.653, 6.603, 14.889], [0.379, 3.729, 16.4], [1.993, 4.034, 18.465], [7.342, 2.518, 18.144], [0.152, 0.992, 16.806], [0.299, 5.345, 20.416], [3.799, 6.82, 21.801], [1.996, 0.118, 16.6], [9.052, 9.477, 20.694], [5.82, 5.167, 16.709], [7.086, 7.916, 18.079], [5.638, 3.961, 18.573], [9.093, 4.945, 16.479], [5.951, 5.701, 14.931], [9.049, 5.668, 22.234], [0.3, 1.562, 21.804], [5.552, 9.481, 20.698], [5.466, 1.498, 18.171], [5.551, 5.672, 22.23], [2.09, 9.248, 18.597], [9.289, 9.73, 15.001], [9.072, 3.909, 18.506], [7.304, 0.094, 20.406], [5.55, 2.858, 22.178], [9.052, 2.854, 22.186], [2.05, 9.483, 20.694], [2.048, 8.111, 22.167], [0.3, 8.071, 20.214], [7.302, 6.817, 21.803], [0.3, 0.098, 20.408], [9.051, 4.227, 20.711], [7.31, 2.817, 20.225], [5.547, 8.112, 22.173], [3.805, 9.377, 16.514], [3.802, 8.072, 20.214], [8.996, 1.326, 18.535], [1.919, 5.135, 16.441], [0.052, 6.2, 17.122], [9.177, 5.669, 14.702], [5.471, 0.189, 16.654], [7.704, 6.213, 17.279], [7.306, 8.066, 20.216], [3.8, 5.344, 20.418], [3.635, 1.472, 16.385], [3.804, 0.098, 20.41], [5.551, 4.232, 20.708], [2.053, 2.857, 22.178], [9.533, 1.803, 14.449], [9.047, 8.848, 18.407], [7.367, 3.687, 16.402], [0.299, 6.819, 21.8], [2.067, 1.474, 18.28], [3.811, 8.141, 18.093], [9.05, 0.411, 22.224], [7.038, 9.088, 16.5], [7.303, 5.344, 20.417], [2.048, 4.23, 20.707], [3.803, 2.82, 20.221], [2.409, 6.759, 17.67], [9.916, -0.004, 12.613], [7.426, 5.273, 13.936], [0.638, 2.734, 14.709], [3.828, 2.828, 15.081], [7.213, 7.866, 14.423], [3.853, 4.267, 16.605], [8.083, 3.026, 9.67], [7.785, 2.063, 15.053], [9.486, 6.107, 12.807], [-0.061, 7.562, 15.252], [7.414, 1.068, 16.624]]}, "run_times": ["melt and quench of 2 cells with the learned potential PET-MAD, 64 runs (156 atoms): 2,222 to 4,991 s each on 4 vCPUs (AMD EPYC, Intel Xeon).", "r²SCAN relaxation, 127 runs (156 atoms): 95 to 758 s each on 16 vCPUs (AMD EPYC, Intel Xeon).", "HSE06 single point, 4 runs (156 atoms): 324 to 595 s each on 16 vCPUs (AMD EPYC, Intel Xeon)."]}